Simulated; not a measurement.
{"formula": "AgIrCl6", "space_group": "C2", "property": "magnetocrystalline anisotropy and orbital moments", "method": {"name": "r²SCAN with spin–orbit coupling, by second variation with a local stand-in for r²SCAN's exchange–correlation kernel in the spins' response", "program": "dft", "known_error": "Our tests hardly cover such a crystal, and so don't give its error."}, "notes": ["These values belong to the calculated collinear order, which may well not be the real one, and another order would have others.", "Orbital moments are means over a site's atoms, within atomic spheres, in second variation, and positive where parallel to the atom's spin.", "With so heavy an element, second variation can be a third off a self-consistent result.", "With 4d and 5d ions we have set three insulators against measurements, whose sizes are uncertain by a factor of two or three. For SrRu₂O₆ and NaOsO₃ r²SCAN gave the measured easy axis, but a smaller size, by up to about five times, or fifteen with canting left out. For (NH₄)₂ReF₆, with rubidium standing in for its ammonium, it gave about twice the size that a powder's susceptibility suggests, and the other sign.", "The finest k-mesh has 1,215 points, with 204 empty bands and a smearing of 0.05 eV.", "The anisotropy is for 0 K, and includes the dipolar energy. We haven't tested the orbital moments against measurements.", "An element's sites are numbered as they come in the structure.", "The remaining notes are on the crystal's structure and ground state.", "Without a U, the gap in r²SCAN+rVV10 of a compound with moments on an open d shell can be several times too narrow.", "With spin–orbit coupling a gap in r²SCAN+rVV10 is usually too narrow, so it needn't be nearer the real one than the gap without.", "The magnetic orders were compared without spin–orbit coupling, which is strong on Ir, and can change which is lowest.", "r²SCAN+rVV10 can choose the wrong magnetic order, or give one to a crystal that really has none."], "caution": "Some of these results are doubtful; see the notes after them.", "structure": {"cell": {"a": 6.274, "b": 10.861, "c": 5.925, "beta": 110.98}, "sites": [["Ag", "2a", 0, 0, 0], ["Ir", "2a", 0, 0.3326, 0], ["Cl", "4c", 0.2328, 0.1819, 0.2438], ["Cl", "4c", 0.2253, 0.3308, 0.7645], ["Cl", "4c", 0.229, 0.4848, 0.2421]], "relaxed_in": "r²SCAN+rVV10", "starting_structure": "a guess, made by putting other elements into another crystal's structure, and relaxing or resizing it with learned potentials"}, "values": {"anisotropy_constant_MJ_per_m3": 1.03, "anisotropy_energy_meV_per_magnetic_atom": 0.6, "easy_axis": "[0.72 0 1]", "hard_axis": "[1 0 −0.58]", "direction_is_clear_of_the_known_error": null, "orbital_moments_μB": {"spins along [0.72 0 1]": {"Ag": 0.036, "Ir": 0.144, "Cl1": 0.014, "Cl2": 0.008, "Cl3": 0.016}, "spins along b": {"Ag": 0.03, "Ir": 0.142, "Cl1": 0.014, "Cl2": 0.008, "Cl3": 0.015}}}, "ground_state": {"method": "r²SCAN+rVV10", "program": "dft", "energy_above_hull_meV_per_atom": 0, "magnetic_order": "antiferromagnetic"}, "notes_on_the_results": {"notes": ["In the calculated order, spins are parallel out to 3.62 Å, and opposed in all of the Ag–Ir pairs at 5.91 Å and in all of the Ag–Ag pairs at 5.92 Å. The real crystal's pattern can be another.", "These values may be far off, even in sign, since it is an insulator whose Ag has 5 of one spin's d orbitals, and 5 of the other's, over 80% full.", "Spin–orbit coupling is added to the collinear state by second variation. In r²SCAN the spin moments within atomic spheres are Ag ±0.35, Ir ±0.47, Cl1 ±0.11, Cl2 ±0.11, Cl3 ±0.12 μB. The magnetic atoms are taken to be those of Ag and Ir. Without spin–orbit coupling, and on a rough k-mesh, the gap is about 0.3 eV.", "The easiest direction comes out as [0.72 0 1]. Spins along b cost 0.60 meV per magnetic atom more, and along [1 0 −0.58], the hardest, 0.88. The barrier between the first two is K = 1.03 MJ/m³, to within about 0.13 from the k-points and their smearing.", "In meV per magnetic atom, the energy along b less that along [0.72 0 1] is made of +0.61 from spin–orbit coupling in second variation and +0.00 from the dipolar fields of every atom's moment, an anion's too (without a sample's shape). Half the change in each element's spin–orbit energy is Ag −0.06, Ir +0.99, Cl +0.11. That splits what two elements cause together equally between them, and would add up to the first part if second order were exact. Here the shares add up to +1.04, which is far from it, so they are at best a rough guide to which element causes the anisotropy."]}, "run_times": {"this_property": ["r²SCAN single point with force-theorem magnetic anisotropy, 3 runs (16 atoms, 45 k-points, spin-polarised): from 2.2 min to 12 min (1,215-point k-mesh for the non-self-consistent bands) on 16 vCPUs, summing to 21 min.", "pymatgen, Ewald sums of magnetic dipoles: 1 s on 4 vCPUs (AMD EPYC).", "Together these used 5.6 vCPU-hours."]}}